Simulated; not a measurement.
{"formula": "KCuNpS3", "space_group": "Cmcm", "property": "surface energy and band edges", "of": {"face": "(0 1 1)", "termination": "Cu, with 2 S at 0.78 Å beneath it as cut"}, "method": {"name": "r²SCAN on a slab", "program": "dft"}, "notes": ["The cut isn't flat, but goes round some atoms.", "The cut breaks 8.7 K–S (3.33 to 3.65 Å), 2.9 Cu–S (2.29 Å) and 2.9 Np–S (2.71 Å) bonds per nm², besides 5.8 Cu–Np (3.29 Å) contacts, for the two new faces together.", "The slab is bare and stoichiometric. A learned potential (PET-OMat) chose its cut and starting positions, from which r²SCAN relaxed it.", "The values leave out spin–orbit coupling.", "The remaining notes are on the crystal's structure and ground state.", "A partly filled 5f shell has several states in r²SCAN, and a calculation can end in one that is up to 0.1 eV per atom above the lowest, with another gap and another ranking of the magnetic orders.", "The ground state's moments on neptunium are the spins alone, without the orbital moments that spin–orbit coupling brings. The real moments on neptunium, and their order, may be quite different, or they may vanish.", "r²SCAN puts the filled 5f levels of neptunium too high and the empty ones too low, so the real gap may be much wider than r²SCAN's.", "r²SCAN can choose the wrong magnetic order, or give one to a crystal that really has none."], "caution": "Some of these results are doubtful; see the notes after them.", "structure": {"cell": {"a": 3.982, "b": 13.916, "c": 10.31}, "sites": [["K", "4c", 0, 0.2569, 0.25], ["Cu", "4c", 0, 0.5329, 0.25], ["Np", "4a", 0, 0, 0], ["S", "4c", 0, 0.939, 0.25], ["S", "8f", 0, 0.3768, 0.5644]], "relaxed_in": "r²SCAN", "starting_structure": "a measured one from the Crystallography Open Database", "slab": {"atoms": 36, "thickness_A": 12.4, "surface_cell": {"a": 3.98, "b": 17.32, "gamma": 90.0}}}, "values": {"surface_energy_J_per_m2": null, "ionisation_energy_eV": null, "electron_affinity_eV": null}, "ground_state": {"method": "r²SCAN", "program": "dft", "energy_above_hull_meV_per_atom": 0, "magnetic_order": "ferromagnetic", "kind_of_order_is_decided_in_this_method": false}, "notes_on_the_results": {"notes": ["The slab, or the cell that it's set against, may not have kept the crystal's state of spins and orbitals, since the slab has under a quarter of that cell's gap. So its figures are unreliable, and none is given as a value.", "The remaining notes are on the crystal's structure and ground state.", "The magnetic order is undecided, since the states that were compared may fill their orbitals differently.", "An earlier run with moments ended about 31 meV per atom below the ground state that is given, in a state of the electrons that the final runs didn't find again. So the crystal's energy is probably too high by about that, and the differences between its magnetic orders are in doubt."], "on_the_method": {"known_error": "None applies, since it gives no value."}}, "run_times": {"this_property": ["The learned potential PET-OMat, first guess at the structure, which DFT may not use (12 atoms): 10 s on 4 vCPUs (AMD EPYC).", "The learned potential PET-OMat, screening and relaxations of candidate slabs, 3 runs (at most 96 atoms): from 44 s (1 face) to 5.4 min (14 faces) on 16 vCPUs (AMD EPYC), summing to 7.0 min.", "r²SCAN relaxation in a fixed cell, 9 runs (spin-polarised, cell with vacuum): from 4.7 min (24 atoms, 18 k-points, 4 steps) to 67 min (48 atoms, 30 k-points, 4 steps) on 16 vCPUs (AMD EPYC), summing to 3.3 h.", "r²SCAN relaxation in a fixed cell (36 atoms, 12 k-points, spin-polarised, cell with vacuum, 6 steps): 55 min on 32 vCPUs (AMD EPYC).", "r²SCAN single point, 11 runs (spin-polarised): from 2.1 min (24 atoms, 24 k-points, cell with vacuum) to 90 min (48 atoms, 56 k-points, cell with vacuum) on 16 vCPUs, summing to 3.3 h.", "r²SCAN single point, 4 runs (spin-polarised): from 2.4 min (12 atoms, 120 k-points) to 5.7 min (24 atoms, 10 k-points, cell with vacuum) on 4 vCPUs (AMD EPYC), summing to 16 min.", "r²SCAN single point (36 atoms, 56 k-points, spin-polarised, cell with vacuum): 37 min on 32 vCPUs (Intel Xeon).", "r²SCAN single point with band energies, 3 runs (36 atoms, spin-polarised, cell with vacuum): from 5.0 min to 21 min (both of those: 24 k-points, bands at 21 k-points) on 16 vCPUs (AMD EPYC), summing to 45 min.", "r²SCAN single point with band energies, 2 runs (12 atoms, bands at 1 k-point, spin-polarised): 57 s (24 k-points) and 5.6 min (96 k-points) on 4 vCPUs (AMD EPYC).", "HSE06 single point with band energies, 2 runs (12 atoms, 24 k-points, bands at 3 k-points, spin-polarised): 4.9 to 5.0 min each on 16 vCPUs (AMD EPYC).", "PBEsol+U single point, 2 runs (12 atoms, 12 k-points, spin-polarised): 11 to 27 s each on 4 vCPUs (AMD EPYC).", "PBEsol+U search for the lowest filling of the orbitals (12 atoms, 12 k-points, spin-polarised, light settings): 2.3 min on 4 vCPUs (AMD EPYC).", "HSE06 single point, with its SCF unconverged, 6 runs (24 atoms, spin-polarised, cell with vacuum): from 3.5 min (15 k-points) to 6.9 min (10 k-points) on 16 vCPUs (AMD EPYC), summing to 31 min.", "r²SCAN relaxation in a fixed cell, with its SCF unconverged (36 atoms, 12 k-points, spin-polarised, cell with vacuum, 4 steps): 20 min on 16 vCPUs (AMD EPYC).", "r²SCAN single point, with its SCF unconverged (36 atoms, 56 k-points, spin-polarised, cell with vacuum): 29 min on 16 vCPUs (AMD EPYC).", "Together these used 193 vCPU-hours.", "These runs were for 5 cuts of its faces together."]}}